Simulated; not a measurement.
{"fragment": "O", "formula": "O", "covered_by": "O*, 12 in the cell, or 7.6 a nm²", "face": "Rh(111)", "about": "Part of a network of reactions for the thermal atomic layer deposition of Rh on itself. The slab was cut from the crystal at rev-vdW-DF2's lattice (a = 3.811 Å), and is 6.6 Å thick, with its lowest 50% of atoms held. In rev-vdW-DF2's tests of this slab with Cl, CO and an adatom, a finer k-mesh than the energies' moved an energy of adsorption by up to 0.01 eV (0.6%), a wider cell (where the site was the same) by 0.04 eV (2.1%), and more held layers by 0.06 eV (3.0%), where the percentages are of those energies' mean size. The clean slab has no moment in rev-vdW-DF2, but r²SCAN+rVV10 has a magnetic state that is 3 meV an atom lower, which isn't used.", "method": "Plane-wave PAW DFT in our DFT code. rev-vdW-DF2 made the structures and vibrations, from starts that learned potentials proposed, and r²SCAN+rVV10, optB88-vdW and RPBE are single points on those structures. optB88-vdW is close kin to rev-vdW-DF2, so their agreement shows little. RPBE has no dispersion, so it binds large fragments too weakly, to the slab and to each other. A star marks what is adsorbed. Energies are electronic, with no zero-point energy unless they say so. PET-MAD ran with D3 dispersion. The slab is Rh100, with its lowest 50 atoms held, in a cell of 1.57 nm² by 20 Å, with a dipole correction. Its k-mesh is 2×2 shifted for structures and 3×3 for energies, which are extrapolated from a Gaussian smearing of 0.2 eV. Each energy had a search for lower electronic states. rev-vdW-DF2's also tested for a magnet, and the other methods have spin only where it found one. In a bond or a structure the slab's atoms are marked (s) and the layer's (l), and z is from the slab's highest atom under the layer alone. Atoms count as bonded within 1.22 times the sum of their covalent radii plus 0.1 Å, and hollows of different stacking aren't told apart. Wavenumbers are with the slab held still, so by the reduced mass the stretch of a bond to one of its atoms is too low, by up to about half where that atom is much the lighter. The layer is held still too, so the stretch of a heavy atom's bond to one of its light atoms can be several times too low. The layer's copies are spectators, and whatever the equation names is added to them. Every structure has that same count, which stay whole on the slab but are arranged anew, and its energy is taken against the layer alone, as its own search arranged it, which needn't be the lowest way. What is added can squeeze the spectators into the rest of a small cell, which can cost more than on a wide face at this coverage. Only a metal atom that is added, bare or in a complex, may bond to spectators, and not if one of its ligands is their like. Any other bond to one counts as another species, and so as another step. Whether such a layer would form, or last at a process's temperature, isn't tested here.", "the_layer_alone_in_rev-vdW-DF2": {"copies_by_their_bonds": {"O to 3 Rh": 12}}, "known_errors": ["Against 9 binding energies of H, O and small molecules on Ru, Rh and Ir, derived from measurements, the mean absolute error was 0.33 eV (29% of the mean size) in rev-vdW-DF2, 0.49 (43%) in r²SCAN+rVV10, 0.33 (29%) in optB88-vdW and 0.29 (25%) in RPBE. In rev-vdW-DF2, all of them were too strong. RPBE's error is mostly that of NH₃ and two alkanes, which it binds too weakly or not at all. In rev-vdW-DF2, 7 differences between them of over 0.2 eV (0.61 on average) were 25% off, and 100% had the right sign. So rev-vdW-DF2 missed our pass mark (0.2 eV and 25%, with differences under 50% off and 85% right in sign). Trends between faces are barely tested. No measured case had a halogen, a precursor or a large ligand, or was on Mo or a compound.", "That check is of clean faces. Among spectators only two values were checked, water's binding among O on Ru and CO's barrier to burning among O on Rh (with 0.44 of a layer, against the measured 0.5), and the mean absolute error was 0.18 eV (20% of the mean size) in rev-vdW-DF2, 0.33 (37%) in r²SCAN+rVV10, 0.18 (21%) in optB88-vdW and 0.27 (30%) in RPBE. These are too few for a pass.", "A lower arrangement may exist. A fragment that is no step's reactant has seldom had such a start.", "Of 161 random states and tops on covered faces, a search twice as long from another seed found one lower by over 0.1 eV for 29 (18%), by 1.12 eV at most, and only a higher one for 25. It found one for 1 of the 2 that had none.", "In 14 random cases with no spin in the narrower cells, VASP's r²SCAN+rVV10 gave the saddles' heights over their two ends within 0.008 eV of this program's on average (1.0% of their mean size), and 0.04 eV at worst."], "search": "The learned potential PET-MAD relaxed 56 starts, and then 32 changes to the lowest. Another learned potential relaxed the lowest again. DFT relaxed 5 of the proposed structures.", "reaction": "H2O(g) → O* + H2(g)", "its_energy_eV": {"covered": {"rev-vdW-DF2": 1.07, "r²SCAN+rVV10": 0.99, "optB88-vdW": 1.02, "RPBE": 1.53, "range": "0.54 eV, 47% of their mean size (0.08 eV without RPBE)", "signs": "agree"}, "clean": {"rev-vdW-DF2": 0.21, "r²SCAN+rVV10": 0.17, "optB88-vdW": 0.16, "RPBE": 0.61}}, "rise_from_the_clean_face_eV": {"rev-vdW-DF2": 0.85, "r²SCAN+rVV10": 0.82, "optB88-vdW": 0.86, "RPBE": 0.92, "range": "0.10 eV, 12% of their mean size (0.04 eV without RPBE)", "signs": "agree"}, "in_rev-vdW-DF2": {"bonded": "O to 3 Rh", "bonded_on_the_clean_face": "O to 3 Rh", "bonds_to_the_slab_Å": {"O1–Rh(s)": [1.97, 1.97, 2.01]}, "bader_charge_e": -0.69, "work_function_eV": {"the_layer_alone": 6.37, "with_it": 6.43}, "wavenumbers_cm-1": "401 468 494", "to_the_nearest_spectators_Å": ["O1–O(l) 2.75", "O1–O(l) 2.79", "O1–O(l) 2.96"], "structure_Å": "O1 0.00 0.00 1.18; Rh(s) -1.29 0.85 -0.04; Rh(s) 0.08 -1.54 -0.04; Rh(s) 1.50 0.85 0.16; O(l) -1.30 2.42 1.16; O(l) 1.48 -2.37 1.16; O(l) 1.52 2.54 1.17"}, "notes": ["Some of the clean face's values are from a cell of another width."], "run_times": ["a search for a fragment's layers with the learned potential PET-MAD (133 atoms): 1,316 s on 16 vCPUs (AMD EPYC).", "anneals by molecular dynamics, and relaxations with a learned potential, and not DFT (112 atoms): 91 s on one shared H100.", "relaxations with a learned potential, and not DFT, 2 runs (112 to 113 atoms): 1 s each on one shared H100.", "rev-vdW-DF2 relaxation of a slab in our DFT code, 10 runs (112 to 113 atoms): 83 to 207 s each on 16 vCPUs (AMD EPYC, Intel Xeon).", "rev-vdW-DF2 single point on a slab in our DFT code, with a search for lower electronic states, 4 runs (112 to 113 atoms): 40 to 641 s each on 16 vCPUs (AMD EPYC).", "a search for a fragment's poses with the learned potential PET-MAD (101 atoms): 51 s on 16 vCPUs (AMD EPYC).", "a search for a fragment's poses among spectators with the learned potential PET-MAD (113 atoms): 117 s on 16 vCPUs (AMD EPYC).", "r²SCAN+rVV10 single point on a slab in our DFT code, with a search for lower electronic states, 2 runs (112 to 113 atoms): 241 to 331 s each on 16 vCPUs (AMD EPYC).", "optB88-vdW single point on a slab in our DFT code, with a search for lower electronic states, 2 runs (112 to 113 atoms): 83 to 97 s each on 16 vCPUs (AMD EPYC).", "RPBE single point on a slab in our DFT code, with a search for lower electronic states, 2 runs (112 to 113 atoms): 59 to 97 s each on 16 vCPUs (AMD EPYC).", "rev-vdW-DF2 force constants of an adsorbate by finite differences in our DFT code (113 atoms): 180 s on 16 vCPUs (AMD EPYC)."]}